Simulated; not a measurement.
{"material": "amorphous B₀.₉Si₀.₁O₁.₅₅ on 4H-SiC", "family": "amorphous insulators on GaN and silicon carbide", "design": {"channel": "4H-SiC", "host": "B", "guest": "Si", "share": 0.1, "nitrogen": 0}, "what": "one periodic stack of amorphous B₀.₉Si₀.₁O₁.₅₅ and 4H-SiC(0001), with two interfaces", "formula": "B42C120H24O85Si125", "method": "Quenched from the melt with the learned potential PET-MAD, and partly relaxed in r²SCAN with the channel's inner planes held. The barriers use this stack's line-up, HSE06 edges for the channel, and dielectric-dependent PBE0 edges for the vibrating glass. The channel is two mirrored halves, whose backs are capped with hydrogen and face each other across a gap.", "check_against_measurements": {"summary": "Barriers for holes were compared with 18 photoemission values from three groups, mostly of simple oxides on GaN. A change of insulator within one group's values was 0.63 eV off, against 1.03 eV for predicting no change, but among the metal oxides alone it was hardly better than predicting no change. Barriers for electrons failed the same check (1.6 eV off, no better than no change), and oxynitrides, the interface's own dipole and the other properties are unchecked.", "properties": {"barrier for holes": {"bar": "missed, with an error in a change of 0.63 eV, where 0.5 was allowed and predicting no change gives 1.03", "least_change_taken_as_resolved": "0.65 eV"}}, "failed": {"barrier for electrons": "an error in a change of 1.63 eV, against a bar of 0.50 and 1.60 for predicting no change"}}, "known_limit": "Against 12 measured cases on GaN and SiC, ten of this method's conduction edges were within about 0.8 eV, as often high as low. MgO's was about 3 eV too low, and that of an oxide of Al and Ti 1.5 eV too high. So a change in the barrier for electrons between insulators was no better than predicting none.", "caveats": ["By our own rule, a cell is partly crystallised if its cations' strongest Bragg peak is over half a perfect crystal's. Glassy ones have 0.15 to 0.4 of it, and some lie between.", "The hybrid's gaps of these glasses can miss those of real films by about 2 eV either way. Silica's is 9.9 eV against a measured 8.9 (Afanas'ev and Stesmans, 2000), and MgO's barriers on GaN are 2.3 eV for holes and 0.1 for electrons, against a measured 1.2 and 2.8 (Supardan and colleagues, 2019)."], "quench_ps": 13.8, "partly_crystallised": false, "strongest_bragg_peak_of_the_cations": 0.183, "barriers_ev": {"electrons": 5.246, "holes": 2.269}, "r2scan_gap_at_one_k_point_ev": 0.151, "largest_force_left_ev_angstrom": 0.209, "structure_from_learned_potential": {"lattice_angstrom": [[9.228, 5.328, 0.0], [-9.228, 5.328, 0.0], [0.0, 0.0, 46.98]], "sites_fractional": [["Si", 0.0013, 0.499, 0.5822], ["Si", 0.1598, 0.8304, 0.584], ["Si", 0.9952, 0.0001, 0.5843], ["Si", 0.1682, 0.3319, 0.5812], ["Si", 0.3363, 0.669, 0.5836], ["Si", 0.3283, 0.1683, 0.5826], ["Si", 0.5048, 0.5026, 0.5833], ["Si", 0.6657, 0.8353, 0.5828], ["Si", 0.5001, 0.0014, 0.585], ["Si", 0.6692, 0.3367, 0.5822], ["Si", 0.8379, 0.6679, 0.5823], ["Si", 0.8397, 0.1771, 0.5846], ["C", 0.168, 0.6681, 0.5706], ["C", 0.3313, 0.0, 0.5721], ["C", 0.1624, 0.1634, 0.5689], ["C", 0.3365, 0.5017, 0.5702], ["C", 0.4998, 0.8364, 0.57], ["C", 0.4993, 0.3334, 0.57], ["C", 0.6694, 0.6687, 0.5702], ["C", 0.8324, 0.005, 0.571], ["C", 0.6677, 0.1676, 0.5711], ["C", 0.8355, 0.501, 0.569], ["C", 0.9995, 0.8369, 0.5693], ["C", 0.0038, 0.3353, 0.5688], ["Si", 0.1669, 0.667, 0.53], ["Si", 0.3328, 0.9998, 0.5305], ["Si", 0.1653, 0.1653, 0.5292], ["Si", 0.3341, 0.5006, 0.5297], ["Si", 0.4999, 0.8342, 0.5298], ["Si", 0.4997, 0.3334, 0.5296], ["Si", 0.6671, 0.667, 0.5297], ["Si", 0.8334, 0.0014, 0.5302], ["Si", 0.6668, 0.1662, 0.5302], ["Si", 0.8338, 0.5002, 0.5292], ["Si", 0.0001, 0.8345, 0.5296], ["Si", 0.0004, 0.3333, 0.5292], ["C", 0.1667, 0.5, 0.5164], ["C", 0.3333, 0.8333, 0.5164], ["C", 0.1667, 1.0, 0.5164], ["C", 0.3333, 0.3333, 0.5164], ["C", 0.5, 0.6667, 0.5164], ["C", 0.5, 0.1667, 0.5164], ["C", 0.6667, 0.5, 0.5164], ["C", 0.8333, 0.8333, 0.5164], ["C", 0.6667, 1.0, 0.5164], ["C", 0.8333, 0.3333, 0.5164], ["C", 0.0, 0.6667, 0.5164], ["C", 0.0, 0.1667, 0.5164], ["Si", 0.1667, 0.5, 0.4761], ["Si", 0.3333, 0.8333, 0.4761], ["Si", 0.1667, 1.0, 0.4761], ["Si", 0.3333, 0.3333, 0.4761], ["Si", 0.5, 0.6667, 0.4761], ["Si", 0.5, 0.1667, 0.4761], ["Si", 0.6667, 0.5, 0.4761], ["Si", 0.8333, 0.8333, 0.4761], ["Si", 0.6667, 1.0, 0.4761], ["Si", 0.8333, 0.3333, 0.4761], ["Si", 0.0, 0.6667, 0.4761], ["Si", 0.0, 0.1667, 0.4761], ["C", 0.1667, 0.6667, 0.4627], ["C", 0.3333, 0.0, 0.4627], ["C", 0.1667, 0.1667, 0.4627], ["C", 0.3333, 0.5, 0.4627], ["C", 0.5, 0.8333, 0.4627], ["C", 0.5, 0.3333, 0.4627], ["C", 0.6667, 0.6667, 0.4627], ["C", 0.8333, 0.0, 0.4627], ["C", 0.6667, 0.1667, 0.4627], ["C", 0.8333, 0.5, 0.4627], ["C", 0.0, 0.8333, 0.4627], ["C", 0.0, 0.3333, 0.4627], ["Si", 0.1667, 0.6667, 0.4225], ["Si", 0.3333, 0.0, 0.4225], ["Si", 0.1667, 0.1667, 0.4225], ["Si", 0.3333, 0.5, 0.4225], ["Si", 0.5, 0.8333, 0.4225], ["Si", 0.5, 0.3333, 0.4225], ["Si", 0.6667, 0.6667, 0.4225], ["Si", 0.8333, 0.0, 0.4225], ["Si", 0.6667, 0.1667, 0.4225], ["Si", 0.8333, 0.5, 0.4225], ["Si", 0.0, 0.8333, 0.4225], ["Si", 0.0, 0.3333, 0.4225], ["C", 1.0, 0.5, 0.4093], ["C", 0.1667, 0.8333, 0.4093], ["C", 0.0, 0.0, 0.4093], ["C", 0.1667, 0.3333, 0.4093], ["C", 0.3333, 0.6667, 0.4093], ["C", 0.3333, 0.1667, 0.4093], ["C", 0.5, 0.5, 0.4093], ["C", 0.6667, 0.8333, 0.4093], ["C", 0.5, 1.0, 0.4093], ["C", 0.6667, 0.3333, 0.4093], ["C", 0.8333, 0.6667, 0.4093], ["C", 0.8333, 0.1667, 0.4093], ["Si", 1.0, 0.5, 0.3689], ["Si", 0.1667, 0.8333, 0.3689], ["Si", 0.0, 0.0, 0.3689], ["Si", 0.1667, 0.3333, 0.3689], ["Si", 0.3333, 0.6667, 0.3689], ["Si", 0.3333, 0.1667, 0.3689], ["Si", 0.5, 0.5, 0.3689], ["Si", 0.6667, 0.8333, 0.3689], ["Si", 0.5, 1.0, 0.3689], ["Si", 0.6667, 0.3333, 0.3689], ["Si", 0.8333, 0.6667, 0.3689], ["Si", 0.8333, 0.1667, 0.3689], ["C", 0.1667, 0.6667, 0.3555], ["C", 0.3333, 0.0, 0.3555], ["C", 0.1667, 0.1667, 0.3555], ["C", 0.3333, 0.5, 0.3555], ["C", 0.5, 0.8333, 0.3555], ["C", 0.5, 0.3333, 0.3555], ["C", 0.6667, 0.6667, 0.3555], ["C", 0.8333, 0.0, 0.3555], ["C", 0.6667, 0.1667, 0.3555], ["C", 0.8333, 0.5, 0.3555], ["C", 0.0, 0.8333, 0.3555], ["C", 0.0, 0.3333, 0.3555], ["H", 0.1667, 0.6667, 0.3327], ["H", 0.3333, 0.0, 0.3327], ["H", 0.1667, 0.1667, 0.3327], ["H", 0.3333, 0.5, 0.3327], ["H", 0.5, 0.8333, 0.3327], ["H", 0.5, 0.3333, 0.3327], ["H", 0.6667, 0.6667, 0.3327], ["H", 0.8333, 0.0, 0.3327], ["H", 0.6667, 0.1667, 0.3327], ["H", 0.8333, 0.5, 0.3327], ["H", 0.0, 0.8333, 0.3327], ["H", 0.0, 0.3333, 0.3327], ["Si", 0.9984, 0.4997, 0.0008], ["Si", 0.1666, 0.8324, 0.0005], ["Si", 0.9957, 0.9957, 0.9997], ["Si", 0.1583, 0.339, 0.9988], ["Si", 0.3335, 0.6647, 0.0005], ["Si", 0.3267, 0.1636, 0.9982], ["Si", 0.4932, 0.5028, 0.9996], ["Si", 0.6641, 0.8351, 0.008], ["Si", 0.4992, 0.0058, 0.0007], ["Si", 0.6636, 0.3341, 0.0004], ["Si", 0.8354, 0.6737, 0.9999], ["Si", 0.8246, 0.1696, 0.9995], ["C", 0.1676, 0.666, 0.0135], ["C", 0.3314, 0.001, 0.0135], ["C", 0.1609, 0.1685, 0.0109], ["C", 0.3285, 0.4983, 0.0141], ["C", 0.4972, 0.8356, 0.0135], ["C", 0.495, 0.335, 0.0116], ["C", 0.6646, 0.6673, 0.0135], ["C", 0.8316, 0.0033, 0.0127], ["C", 0.6634, 0.1689, 0.0151], ["C", 0.8317, 0.5042, 0.0122], ["C", 0.0007, 0.8347, 0.0142], ["C", 0.9924, 0.3309, 0.0139], ["Si", 0.1669, 0.6662, 0.0537], ["Si", 0.3331, 0.0007, 0.0536], ["Si", 0.1659, 0.1672, 0.0526], ["Si", 0.3317, 0.4988, 0.0538], ["Si", 0.4989, 0.8338, 0.0546], ["Si", 0.4984, 0.3331, 0.0529], ["Si", 0.6663, 0.666, 0.0544], ["Si", 0.8339, 0.0016, 0.0542], ["Si", 0.6664, 0.1676, 0.0543], ["Si", 0.8333, 0.5009, 0.0533], ["Si", 0.0007, 0.8336, 0.0539], ["Si", 0.9986, 0.3327, 0.0537], ["C", 0.1667, 0.5, 0.0669], ["C", 0.3333, 0.8333, 0.0669], ["C", 0.1667, 1.0, 0.0669], ["C", 0.3333, 0.3333, 0.0669], ["C", 0.5, 0.6667, 0.0669], ["C", 0.5, 0.1667, 0.0669], ["C", 0.6667, 0.5, 0.0669], ["C", 0.8333, 0.8333, 0.0669], ["C", 0.6667, 1.0, 0.0669], ["C", 0.8333, 0.3333, 0.0669], ["C", 0.0, 0.6667, 0.0669], ["C", 0.0, 0.1667, 0.0669], ["Si", 0.1667, 0.5, 0.1072], ["Si", 0.3333, 0.8333, 0.1072], ["Si", 0.1667, 1.0, 0.1072], ["Si", 0.3333, 0.3333, 0.1072], ["Si", 0.5, 0.6667, 0.1072], ["Si", 0.5, 0.1667, 0.1072], ["Si", 0.6667, 0.5, 0.1072], ["Si", 0.8333, 0.8333, 0.1072], ["Si", 0.6667, 1.0, 0.1072], ["Si", 0.8333, 0.3333, 0.1072], ["Si", 0.0, 0.6667, 0.1072], ["Si", 0.0, 0.1667, 0.1072], ["C", 0.1667, 0.6667, 0.1206], ["C", 0.3333, 0.0, 0.1206], ["C", 0.1667, 0.1667, 0.1206], ["C", 0.3333, 0.5, 0.1206], ["C", 0.5, 0.8333, 0.1206], ["C", 0.5, 0.3333, 0.1206], ["C", 0.6667, 0.6667, 0.1206], ["C", 0.8333, 0.0, 0.1206], ["C", 0.6667, 0.1667, 0.1206], ["C", 0.8333, 0.5, 0.1206], ["C", 0.0, 0.8333, 0.1206], ["C", 0.0, 0.3333, 0.1206], ["Si", 0.1667, 0.6667, 0.1608], ["Si", 0.3333, 0.0, 0.1608], ["Si", 0.1667, 0.1667, 0.1608], ["Si", 0.3333, 0.5, 0.1608], ["Si", 0.5, 0.8333, 0.1608], ["Si", 0.5, 0.3333, 0.1608], ["Si", 0.6667, 0.6667, 0.1608], ["Si", 0.8333, 0.0, 0.1608], ["Si", 0.6667, 0.1667, 0.1608], ["Si", 0.8333, 0.5, 0.1608], ["Si", 0.0, 0.8333, 0.1608], ["Si", 0.0, 0.3333, 0.1608], ["C", 1.0, 0.5, 0.1741], ["C", 0.1667, 0.8333, 0.1741], ["C", 0.0, 0.0, 0.1741], ["C", 0.1667, 0.3333, 0.1741], ["C", 0.3333, 0.6667, 0.1741], ["C", 0.3333, 0.1667, 0.1741], ["C", 0.5, 0.5, 0.1741], ["C", 0.6667, 0.8333, 0.1741], ["C", 0.5, 1.0, 0.1741], ["C", 0.6667, 0.3333, 0.1741], ["C", 0.8333, 0.6667, 0.1741], ["C", 0.8333, 0.1667, 0.1741], ["Si", 1.0, 0.5, 0.2144], ["Si", 0.1667, 0.8333, 0.2144], ["Si", 0.0, 0.0, 0.2144], ["Si", 0.1667, 0.3333, 0.2144], ["Si", 0.3333, 0.6667, 0.2144], ["Si", 0.3333, 0.1667, 0.2144], ["Si", 0.5, 0.5, 0.2144], ["Si", 0.6667, 0.8333, 0.2144], ["Si", 0.5, 1.0, 0.2144], ["Si", 0.6667, 0.3333, 0.2144], ["Si", 0.8333, 0.6667, 0.2144], ["Si", 0.8333, 0.1667, 0.2144], ["C", 0.1667, 0.6667, 0.2278], ["C", 0.3333, 0.0, 0.2278], ["C", 0.1667, 0.1667, 0.2278], ["C", 0.3333, 0.5, 0.2278], ["C", 0.5, 0.8333, 0.2278], ["C", 0.5, 0.3333, 0.2278], ["C", 0.6667, 0.6667, 0.2278], ["C", 0.8333, 0.0, 0.2278], ["C", 0.6667, 0.1667, 0.2278], ["C", 0.8333, 0.5, 0.2278], ["C", 0.0, 0.8333, 0.2278], ["C", 0.0, 0.3333, 0.2278], ["H", 0.1667, 0.6667, 0.2506], ["H", 0.3333, 0.0, 0.2506], ["H", 0.1667, 0.1667, 0.2506], ["H", 0.3333, 0.5, 0.2506], ["H", 0.5, 0.8333, 0.2506], ["H", 0.5, 0.3333, 0.2506], ["H", 0.6667, 0.6667, 0.2506], ["H", 0.8333, 0.0, 0.2506], ["H", 0.6667, 0.1667, 0.2506], ["H", 0.8333, 0.5, 0.2506], ["H", 0.0, 0.8333, 0.2506], ["H", 0.0, 0.3333, 0.2506], ["B", 0.286, 0.2622, 0.9028], ["O", 0.5855, 0.4032, 0.6572], ["B", 0.8855, 0.5725, 0.8147], ["O", 0.9648, 0.9629, 0.9656], ["B", 0.383, 0.2992, 0.7631], ["O", 0.3625, 0.5498, 0.8531], ["O", 0.8839, 0.6886, 0.8021], ["O", 0.8628, 0.6748, 0.6167], ["O", 0.2002, 0.193, 0.9264], ["O", 0.3957, 0.9664, 0.6667], ["O", 0.0139, 0.3653, 0.6579], ["B", 0.0033, 0.0637, 0.8482], ["O", 0.382, 0.6654, 0.7233], ["B", 0.3967, 0.7652, 0.7428], ["O", 0.3839, 0.1475, 0.8499], ["O", 0.948, 0.0759, 0.8222], ["O", 0.5117, 0.7381, 0.6579], ["Si", 0.7886, 0.0593, 0.8164], ["B", 0.2368, 0.1003, 0.9385], ["O", 0.0085, 0.4929, 0.9664], ["O", 0.1637, 0.8191, 0.9667], ["B", 0.9939, 0.4607, 0.7598], ["O", 0.4727, 0.4019, 0.8597], ["O", 0.1141, 0.4871, 0.9236], ["B", 0.3696, 0.4355, 0.866], ["O", 0.1773, 0.3184, 0.6162], ["B", 0.8218, 0.1054, 0.7317], ["O", 0.6618, 0.314, 0.9662], ["O", 0.7551, 0.5835, 0.7035], ["O", 0.1177, 0.5025, 0.8484], ["O", 0.661, 0.8317, 0.6168], ["O", 0.0474, 0.0805, 0.6738], ["O", 0.7964, 0.2162, 0.8166], ["O", 0.9989, 0.4802, 0.6168], ["O", 0.6192, 0.172, 0.919], ["O", 0.9261, 0.052, 0.8729], ["O", 0.7854, 0.3789, 0.6975], ["O", 0.8683, 0.8176, 0.7218], ["O", 0.0882, 0.5783, 0.7752], ["B", 0.2701, 0.2825, 0.6287], ["O", 0.2159, 0.9022, 0.8414], ["O", 0.2572, 0.5806, 0.6627], ["O", 0.3665, 0.3955, 0.773], ["O", 0.6885, 0.9715, 0.8435], ["B", 0.4645, 0.2664, 0.8701], ["O", 0.2888, 0.7987, 0.7454], ["O", 0.2781, 0.8067, 0.8018], ["O", 0.7972, 0.1663, 0.9647], ["O", 0.9143, 0.3313, 0.7741], ["B", 0.6639, 0.8145, 0.9186], ["O", 0.1616, 0.3871, 0.6951], ["O", 0.869, 0.2178, 0.6191], ["O", 0.3647, 0.6681, 0.9663], ["B", 0.8864, 0.9111, 0.7437], ["O", 0.7125, 0.974, 0.7881], ["O", 0.1962, 0.9672, 0.927], ["O", 0.0797, 0.8216, 0.7695], ["O", 0.984, 0.9997, 0.6193], ["B", 0.4895, 0.429, 0.6431], ["O", 0.5171, 0.0217, 0.9663], ["Si", 0.9423, 0.9475, 0.6529], ["Si", 0.7616, 0.0259, 0.8745], ["O", 0.7619, 0.174, 0.8819], ["B", 0.961, 0.3538, 0.6313], ["B", 0.6239, 0.3144, 0.6427], ["B", 0.3729, 0.6646, 0.646], ["B", 0.9914, 0.764, 0.6307], ["O", 0.3494, 0.6733, 0.6178], ["O", 0.3896, 0.2284, 0.8976], ["O", 0.7926, 0.8366, 0.93], ["B", 0.2664, 0.5961, 0.8493], ["Si", 0.1849, 0.7544, 0.773], ["O", 0.8877, 0.8668, 0.771], ["B", 0.2467, 0.0425, 0.8468], ["B", 0.0239, 0.5473, 0.8579], ["O", 0.3463, 0.3597, 0.6523], ["O", 0.7718, 0.8876, 0.6613], ["O", 0.4953, 0.5373, 0.9654], ["Si", 0.6514, 0.1688, 0.9514], ["O", 0.6821, 0.0414, 0.7417], ["O", 0.9518, 0.5916, 0.8405], ["O", 0.5921, 0.3611, 0.7253], ["B", 0.0919, 0.4491, 0.9511], ["B", 0.8741, 0.3534, 0.7146], ["O", 0.5064, 0.8205, 0.7623], ["O", 0.2699, 0.3633, 0.8878], ["B", 0.7085, 0.4416, 0.7077], ["B", 0.949, 0.7888, 0.781], ["B", 0.6332, 0.9455, 0.7641], ["O", 0.5198, 0.5061, 0.6182], ["O", 0.4942, 0.9955, 0.6199], ["B", 0.4628, 0.6362, 0.9531], ["O", 0.1481, 0.3717, 0.9649], ["O", 0.1257, 0.8115, 0.6185], ["B", 0.4951, 0.0485, 0.6467], ["O", 0.6809, 0.354, 0.6164], ["O", 0.6647, 0.8987, 0.8974], ["B", 0.272, 0.3656, 0.7026], ["O", 0.2224, 0.0148, 0.6857], ["O", 0.3108, 0.7426, 0.8481], ["O", 0.6077, 0.2763, 0.8741], ["O", 0.3132, 0.1413, 0.9644], ["B", 0.1739, 0.8395, 0.9375], ["O", 0.9696, 0.4678, 0.7316], ["O", 0.595, 0.1874, 0.6543], ["O", 0.5328, 0.714, 0.93], ["B", 0.3582, 0.0336, 0.688], ["B", 0.1463, 0.4486, 0.671], ["B", 0.1693, 0.1069, 0.6889], ["O", 0.9793, 0.8174, 0.6562], ["B", 0.4706, 0.6106, 0.7171], ["B", 0.6464, 0.8182, 0.6455], ["O", 0.1296, 0.0644, 0.8505], ["B", 0.7425, 0.6939, 0.7151], ["O", 0.9066, 0.0455, 0.7377], ["O", 0.3145, 0.19, 0.6175], ["O", 0.8716, 0.2253, 0.7152], ["B", 0.8647, 0.8325, 0.9529], ["B", 0.2697, 0.8202, 0.8307], ["O", 0.6167, 0.6944, 0.7208], ["B", 0.481, 0.2226, 0.7271], ["O", 0.8346, 0.7023, 0.9655], ["O", 0.4556, 0.1159, 0.7083], ["O", 0.0088, 0.558, 0.8867], ["O", 0.8119, 0.4387, 0.8026], ["B", 0.8419, 0.3288, 0.7985], ["O", 0.4111, 0.4713, 0.708], ["O", 0.154, 0.7293, 0.9206], ["O", 0.3967, 0.1934, 0.7517], ["B", 0.0918, 0.5912, 0.9102], ["O", 0.2457, 0.226, 0.7057], ["B", 0.6598, 0.2112, 0.8901]]}, "structure_after_r2scan": {"lattice_angstrom": [[9.228, 5.328, 0.0], [-9.228, 5.328, 0.0], [0.0, 0.0, 46.98]], "sites_fractional": [["Si", 0.0011, 0.4965, 0.5827], ["Si", 0.1595, 0.8282, 0.5838], ["Si", 0.9948, 0.9975, 0.5835], ["Si", 0.1686, 0.3303, 0.5813], ["Si", 0.3363, 0.6676, 0.5839], ["Si", 0.3282, 0.1666, 0.5825], ["Si", 0.505, 0.5022, 0.5829], ["Si", 0.6658, 0.8339, 0.5827], ["Si", 0.5012, 0.0007, 0.5846], ["Si", 0.6675, 0.3329, 0.5825], ["Si", 0.8371, 0.6651, 0.5818], ["Si", 0.8399, 0.1751, 0.5846], ["C", 0.1677, 0.666, 0.5707], ["C", 0.3312, 0.9985, 0.572], ["C", 0.1624, 0.1619, 0.5687], ["C", 0.3362, 0.5007, 0.5702], ["C", 0.4997, 0.8348, 0.57], ["C", 0.4995, 0.3322, 0.57], ["C", 0.6697, 0.668, 0.5699], ["C", 0.8322, 0.0033, 0.5707], ["C", 0.6683, 0.1663, 0.5706], ["C", 0.8343, 0.4975, 0.5693], ["C", 0.9993, 0.8346, 0.569], ["C", 0.0043, 0.3339, 0.5689], ["Si", 0.1668, 0.6665, 0.5302], ["Si", 0.3327, 0.9994, 0.5305], ["Si", 0.1652, 0.1651, 0.5293], ["Si", 0.334, 0.5005, 0.5299], ["Si", 0.4999, 0.834, 0.53], ["Si", 0.4999, 0.3332, 0.5298], ["Si", 0.6673, 0.6669, 0.5297], ["Si", 0.8332, 0.0012, 0.5302], ["Si", 0.6672, 0.166, 0.5302], ["Si", 0.8336, 0.4994, 0.5295], ["Si", 0.0, 0.834, 0.5295], ["Si", 0.0006, 0.3331, 0.5294], ["C", 0.1667, 0.5, 0.5164], ["C", 0.3333, 0.8333, 0.5164], ["C", 0.1667, 1.0, 0.5164], ["C", 0.3333, 0.3333, 0.5164], ["C", 0.5, 0.6667, 0.5164], ["C", 0.5, 0.1667, 0.5164], ["C", 0.6667, 0.5, 0.5164], ["C", 0.8333, 0.8333, 0.5164], ["C", 0.6667, 1.0, 0.5164], ["C", 0.8333, 0.3333, 0.5164], ["C", 0.0, 0.6667, 0.5164], ["C", 0.0, 0.1667, 0.5164], ["Si", 0.1667, 0.5, 0.4761], ["Si", 0.3333, 0.8333, 0.4761], ["Si", 0.1667, 1.0, 0.4761], ["Si", 0.3333, 0.3333, 0.4761], ["Si", 0.5, 0.6667, 0.4761], ["Si", 0.5, 0.1667, 0.4761], ["Si", 0.6667, 0.5, 0.4761], ["Si", 0.8333, 0.8333, 0.4761], ["Si", 0.6667, 1.0, 0.4761], ["Si", 0.8333, 0.3333, 0.4761], ["Si", 0.0, 0.6667, 0.4761], ["Si", 0.0, 0.1667, 0.4761], ["C", 0.1667, 0.6667, 0.4627], ["C", 0.3333, 0.0, 0.4627], ["C", 0.1667, 0.1667, 0.4627], ["C", 0.3333, 0.5, 0.4627], ["C", 0.5, 0.8333, 0.4627], ["C", 0.5, 0.3333, 0.4627], ["C", 0.6667, 0.6667, 0.4627], ["C", 0.8333, 0.0, 0.4627], ["C", 0.6667, 0.1667, 0.4627], ["C", 0.8333, 0.5, 0.4627], ["C", 0.0, 0.8333, 0.4627], ["C", 0.0, 0.3333, 0.4627], ["Si", 0.1667, 0.6667, 0.4225], ["Si", 0.3333, 0.0, 0.4225], ["Si", 0.1667, 0.1667, 0.4225], ["Si", 0.3333, 0.5, 0.4225], ["Si", 0.5, 0.8333, 0.4225], ["Si", 0.5, 0.3333, 0.4225], ["Si", 0.6667, 0.6667, 0.4225], ["Si", 0.8333, 0.0, 0.4225], ["Si", 0.6667, 0.1667, 0.4225], ["Si", 0.8333, 0.5, 0.4225], ["Si", 0.0, 0.8333, 0.4225], ["Si", 0.0, 0.3333, 0.4225], ["C", 1.0, 0.5, 0.4093], ["C", 0.1667, 0.8333, 0.4093], ["C", 0.0, 0.0, 0.4093], ["C", 0.1667, 0.3333, 0.4093], ["C", 0.3333, 0.6667, 0.4093], ["C", 0.3333, 0.1667, 0.4093], ["C", 0.5, 0.5, 0.4093], ["C", 0.6667, 0.8333, 0.4093], ["C", 0.5, 1.0, 0.4093], ["C", 0.6667, 0.3333, 0.4093], ["C", 0.8333, 0.6667, 0.4093], ["C", 0.8333, 0.1667, 0.4093], ["Si", 1.0, 0.5, 0.3689], ["Si", 0.1667, 0.8333, 0.3689], ["Si", 0.0, 0.0, 0.3689], ["Si", 0.1667, 0.3333, 0.3689], ["Si", 0.3333, 0.6667, 0.3689], ["Si", 0.3333, 0.1667, 0.3689], ["Si", 0.5, 0.5, 0.3689], ["Si", 0.6667, 0.8333, 0.3689], ["Si", 0.5, 1.0, 0.3689], ["Si", 0.6667, 0.3333, 0.3689], ["Si", 0.8333, 0.6667, 0.3689], ["Si", 0.8333, 0.1667, 0.3689], ["C", 0.1667, 0.6667, 0.3555], ["C", 0.3333, 0.0, 0.3555], ["C", 0.1667, 0.1667, 0.3555], ["C", 0.3333, 0.5, 0.3555], ["C", 0.5, 0.8333, 0.3555], ["C", 0.5, 0.3333, 0.3555], ["C", 0.6667, 0.6667, 0.3555], ["C", 0.8333, 0.0, 0.3555], ["C", 0.6667, 0.1667, 0.3555], ["C", 0.8333, 0.5, 0.3555], ["C", 0.0, 0.8333, 0.3555], ["C", 0.0, 0.3333, 0.3555], ["H", 0.1667, 0.6667, 0.3327], ["H", 0.3333, 0.0, 0.3327], ["H", 0.1667, 0.1667, 0.3327], ["H", 0.3333, 0.5, 0.3327], ["H", 0.5, 0.8333, 0.3327], ["H", 0.5, 0.3333, 0.3327], ["H", 0.6667, 0.6667, 0.3327], ["H", 0.8333, 0.0, 0.3327], ["H", 0.6667, 0.1667, 0.3327], ["H", 0.8333, 0.5, 0.3327], ["H", 0.0, 0.8333, 0.3327], ["H", 0.0, 0.3333, 0.3327], ["Si", 0.0014, 0.4977, 0.9999], ["Si", 0.1672, 0.8311, 0.0003], ["Si", 0.9979, 0.9939, 0.9996], ["Si", 0.1612, 0.3356, 0.9993], ["Si", 0.3349, 0.6636, 0.0004], ["Si", 0.3296, 0.1627, 0.9982], ["Si", 0.495, 0.5018, 0.9992], ["Si", 0.666, 0.8341, 0.0077], ["Si", 0.5011, 0.0047, 0.0004], ["Si", 0.6653, 0.3318, 0.9995], ["Si", 0.8374, 0.6717, 0.9999], ["Si", 0.8276, 0.1681, 0.9999], ["C", 0.1686, 0.6651, 0.0132], ["C", 0.3327, 0.9994, 0.0133], ["C", 0.1632, 0.1663, 0.0112], ["C", 0.3304, 0.4972, 0.0141], ["C", 0.4989, 0.8349, 0.0136], ["C", 0.4978, 0.3344, 0.0113], ["C", 0.6661, 0.6658, 0.0136], ["C", 0.8338, 0.002, 0.013], ["C", 0.6651, 0.1679, 0.015], ["C", 0.8336, 0.5017, 0.0117], ["C", 0.0021, 0.8331, 0.0144], ["C", 0.9952, 0.33, 0.014], ["Si", 0.1669, 0.6658, 0.0534], ["Si", 0.3333, 0.0003, 0.0533], ["Si", 0.1662, 0.1665, 0.0526], ["Si", 0.332, 0.4986, 0.0536], ["Si", 0.4992, 0.8337, 0.0544], ["Si", 0.4989, 0.3331, 0.0526], ["Si", 0.6665, 0.6659, 0.0543], ["Si", 0.834, 0.0012, 0.0542], ["Si", 0.6665, 0.1674, 0.054], ["Si", 0.8339, 0.5003, 0.0528], ["Si", 0.0011, 0.8333, 0.0538], ["Si", 0.9988, 0.3327, 0.0536], ["C", 0.1667, 0.5, 0.0669], ["C", 0.3333, 0.8333, 0.0669], ["C", 0.1667, 1.0, 0.0669], ["C", 0.3333, 0.3333, 0.0669], ["C", 0.5, 0.6667, 0.0669], ["C", 0.5, 0.1667, 0.0669], ["C", 0.6667, 0.5, 0.0669], ["C", 0.8333, 0.8333, 0.0669], ["C", 0.6667, 1.0, 0.0669], ["C", 0.8333, 0.3333, 0.0669], ["C", 0.0, 0.6667, 0.0669], ["C", 0.0, 0.1667, 0.0669], ["Si", 0.1667, 0.5, 0.1072], ["Si", 0.3333, 0.8333, 0.1072], ["Si", 0.1667, 1.0, 0.1072], ["Si", 0.3333, 0.3333, 0.1072], ["Si", 0.5, 0.6667, 0.1072], ["Si", 0.5, 0.1667, 0.1072], ["Si", 0.6667, 0.5, 0.1072], ["Si", 0.8333, 0.8333, 0.1072], ["Si", 0.6667, 1.0, 0.1072], ["Si", 0.8333, 0.3333, 0.1072], ["Si", 0.0, 0.6667, 0.1072], ["Si", 0.0, 0.1667, 0.1072], ["C", 0.1667, 0.6667, 0.1206], ["C", 0.3333, 0.0, 0.1206], ["C", 0.1667, 0.1667, 0.1206], ["C", 0.3333, 0.5, 0.1206], ["C", 0.5, 0.8333, 0.1206], ["C", 0.5, 0.3333, 0.1206], ["C", 0.6667, 0.6667, 0.1206], ["C", 0.8333, 0.0, 0.1206], ["C", 0.6667, 0.1667, 0.1206], ["C", 0.8333, 0.5, 0.1206], ["C", 0.0, 0.8333, 0.1206], ["C", 0.0, 0.3333, 0.1206], ["Si", 0.1667, 0.6667, 0.1608], ["Si", 0.3333, 0.0, 0.1608], ["Si", 0.1667, 0.1667, 0.1608], ["Si", 0.3333, 0.5, 0.1608], ["Si", 0.5, 0.8333, 0.1608], ["Si", 0.5, 0.3333, 0.1608], ["Si", 0.6667, 0.6667, 0.1608], ["Si", 0.8333, 0.0, 0.1608], ["Si", 0.6667, 0.1667, 0.1608], ["Si", 0.8333, 0.5, 0.1608], ["Si", 0.0, 0.8333, 0.1608], ["Si", 0.0, 0.3333, 0.1608], ["C", 1.0, 0.5, 0.1741], ["C", 0.1667, 0.8333, 0.1741], ["C", 0.0, 0.0, 0.1741], ["C", 0.1667, 0.3333, 0.1741], ["C", 0.3333, 0.6667, 0.1741], ["C", 0.3333, 0.1667, 0.1741], ["C", 0.5, 0.5, 0.1741], ["C", 0.6667, 0.8333, 0.1741], ["C", 0.5, 1.0, 0.1741], ["C", 0.6667, 0.3333, 0.1741], ["C", 0.8333, 0.6667, 0.1741], ["C", 0.8333, 0.1667, 0.1741], ["Si", 1.0, 0.5, 0.2144], ["Si", 0.1667, 0.8333, 0.2144], ["Si", 0.0, 0.0, 0.2144], ["Si", 0.1667, 0.3333, 0.2144], ["Si", 0.3333, 0.6667, 0.2144], ["Si", 0.3333, 0.1667, 0.2144], ["Si", 0.5, 0.5, 0.2144], ["Si", 0.6667, 0.8333, 0.2144], ["Si", 0.5, 1.0, 0.2144], ["Si", 0.6667, 0.3333, 0.2144], ["Si", 0.8333, 0.6667, 0.2144], ["Si", 0.8333, 0.1667, 0.2144], ["C", 0.1667, 0.6667, 0.2278], ["C", 0.3333, 0.0, 0.2278], ["C", 0.1667, 0.1667, 0.2278], ["C", 0.3333, 0.5, 0.2278], ["C", 0.5, 0.8333, 0.2278], ["C", 0.5, 0.3333, 0.2278], ["C", 0.6667, 0.6667, 0.2278], ["C", 0.8333, 0.0, 0.2278], ["C", 0.6667, 0.1667, 0.2278], ["C", 0.8333, 0.5, 0.2278], ["C", 0.0, 0.8333, 0.2278], ["C", 0.0, 0.3333, 0.2278], ["H", 0.1667, 0.6667, 0.2506], ["H", 0.3333, 0.0, 0.2506], ["H", 0.1667, 0.1667, 0.2506], ["H", 0.3333, 0.5, 0.2506], ["H", 0.5, 0.8333, 0.2506], ["H", 0.5, 0.3333, 0.2506], ["H", 0.6667, 0.6667, 0.2506], ["H", 0.8333, 0.0, 0.2506], ["H", 0.6667, 0.1667, 0.2506], ["H", 0.8333, 0.5, 0.2506], ["H", 0.0, 0.8333, 0.2506], ["H", 0.0, 0.3333, 0.2506], ["B", 0.3143, 0.2573, 0.9009], ["O", 0.5977, 0.4172, 0.6562], ["B", 0.9335, 0.5472, 0.8134], ["O", 0.9693, 0.9611, 0.9655], ["B", 0.3036, 0.1967, 0.7634], ["O", 0.3958, 0.5395, 0.8505], ["O", 0.9282, 0.663, 0.8016], ["O", 0.8615, 0.6668, 0.6161], ["O", 0.2238, 0.1924, 0.9241], ["O", 0.3917, 0.9378, 0.6648], ["O", 0.0176, 0.3594, 0.6587], ["B", 0.045, 0.0411, 0.8548], ["O", 0.432, 0.6375, 0.7338], ["B", 0.4621, 0.742, 0.7535], ["O", 0.4146, 0.1227, 0.8518], ["O", 0.0091, 0.0546, 0.8272], ["O", 0.5136, 0.7333, 0.6577], ["Si", 0.8615, 0.0535, 0.8175], ["B", 0.2569, 0.1016, 0.9378], ["O", 0.0169, 0.4877, 0.9657], ["O", 0.1589, 0.8171, 0.9665], ["B", 0.0365, 0.4128, 0.751], ["O", 0.4953, 0.3801, 0.8562], ["O", 0.1415, 0.489, 0.9245], ["B", 0.398, 0.4215, 0.8628], ["O", 0.1787, 0.3158, 0.6162], ["B", 0.8571, 0.0325, 0.7264], ["O", 0.6647, 0.3084, 0.9653], ["O", 0.7516, 0.4768, 0.7117], ["O", 0.1485, 0.4887, 0.8518], ["O", 0.6611, 0.8302, 0.6167], ["O", 0.059, 0.0774, 0.6707], ["O", 0.8846, 0.2165, 0.8158], ["O", 0.9998, 0.4753, 0.6173], ["O", 0.6441, 0.1619, 0.9183], ["O", 0.9577, 0.0405, 0.877], ["O", 0.7353, 0.2467, 0.709], ["O", 0.891, 0.7258, 0.7187], ["O", 0.1509, 0.5379, 0.7598], ["B", 0.2721, 0.2799, 0.6287], ["O", 0.2455, 0.8883, 0.8359], ["O", 0.2578, 0.5758, 0.6628], ["O", 0.2756, 0.2874, 0.7723], ["O", 0.7423, 0.9721, 0.8424], ["B", 0.493, 0.2528, 0.8696], ["O", 0.3696, 0.796, 0.7558], ["O", 0.239, 0.7085, 0.8051], ["O", 0.8025, 0.1621, 0.9653], ["O", 0.974, 0.2949, 0.7692], ["B", 0.6781, 0.8158, 0.9183], ["O", 0.1808, 0.3746, 0.6932], ["O", 0.871, 0.2145, 0.6191], ["O", 0.366, 0.6669, 0.9662], ["B", 0.9181, 0.8382, 0.7369], ["O", 0.8057, 0.9725, 0.7879], ["O", 0.226, 0.9702, 0.9267], ["O", 0.1043, 0.7586, 0.7638], ["O", 0.9814, 0.992, 0.6182], ["B", 0.4954, 0.4351, 0.6427], ["O", 0.5212, 0.0197, 0.966], ["Si", 0.9426, 0.9427, 0.6519], ["Si", 0.796, 0.0212, 0.8747], ["O", 0.7934, 0.1682, 0.8818], ["B", 0.964, 0.3493, 0.632], ["B", 0.6128, 0.3097, 0.6431], ["B", 0.3737, 0.6615, 0.6463], ["B", 0.9884, 0.7571, 0.6303], ["O", 0.3494, 0.6726, 0.618], ["O", 0.4228, 0.2282, 0.8976], ["O", 0.8047, 0.8311, 0.9291], ["B", 0.2963, 0.5837, 0.8506], ["Si", 0.2147, 0.7011, 0.7711], ["O", 0.9234, 0.8178, 0.7655], ["B", 0.2774, 0.0166, 0.8496], ["B", 0.0494, 0.5294, 0.8597], ["O", 0.3525, 0.3592, 0.6516], ["O", 0.7741, 0.888, 0.6608], ["O", 0.4977, 0.5377, 0.9651], ["Si", 0.6592, 0.1644, 0.9511], ["O", 0.7287, 0.9698, 0.741], ["O", 0.9623, 0.549, 0.8416], ["O", 0.5504, 0.2697, 0.7317], ["B", 0.1045, 0.4446, 0.9514], ["B", 0.8688, 0.2653, 0.7149], ["O", 0.574, 0.7893, 0.7726], ["O", 0.2959, 0.3519, 0.8843], ["B", 0.6793, 0.3327, 0.7171], ["B", 0.984, 0.7428, 0.7775], ["B", 0.703, 0.9094, 0.7677], ["O", 0.5216, 0.5091, 0.6176], ["O", 0.5035, 0.0019, 0.6192], ["B", 0.4699, 0.6414, 0.9534], ["O", 0.1526, 0.3612, 0.9653], ["O", 0.1236, 0.8078, 0.6182], ["B", 0.4851, 0.0387, 0.6463], ["O", 0.6732, 0.3347, 0.6169], ["O", 0.6804, 0.8922, 0.8957], ["B", 0.2853, 0.3461, 0.7017], ["O", 0.2177, 0.9904, 0.6821], ["O", 0.3369, 0.7302, 0.8501], ["O", 0.6396, 0.2704, 0.8735], ["O", 0.322, 0.1442, 0.9646], ["B", 0.1934, 0.8405, 0.9378], ["O", 0.9756, 0.3978, 0.7249], ["O", 0.5572, 0.1795, 0.6561], ["O", 0.5476, 0.7293, 0.9321], ["B", 0.3421, 0.9879, 0.6873], ["B", 0.1538, 0.44, 0.6713], ["B", 0.1734, 0.0889, 0.6865], ["O", 0.9717, 0.8079, 0.6556], ["B", 0.5008, 0.5688, 0.7235], ["B", 0.6477, 0.8166, 0.6454], ["O", 0.1621, 0.0283, 0.8608], ["B", 0.7578, 0.6038, 0.7189], ["O", 0.9395, 0.9665, 0.7259], ["O", 0.3141, 0.1866, 0.6172], ["O", 0.8992, 0.156, 0.7115], ["B", 0.8718, 0.8294, 0.9528], ["B", 0.2778, 0.7827, 0.8306], ["O", 0.6462, 0.6254, 0.7269], ["B", 0.4344, 0.1337, 0.7314], ["O", 0.8387, 0.6993, 0.9657], ["O", 0.4181, 0.0327, 0.7118], ["O", 0.0412, 0.5632, 0.8876], ["O", 0.9069, 0.4345, 0.7961], ["B", 0.9248, 0.3152, 0.7947], ["O", 0.4246, 0.444, 0.7085], ["O", 0.1863, 0.7325, 0.922], ["O", 0.3315, 0.0987, 0.7528], ["B", 0.1223, 0.5949, 0.9112], ["O", 0.2548, 0.2041, 0.7036], ["B", 0.6895, 0.2037, 0.8897]]}, "definitions": "The barrier for holes is the channel's valence edge less the insulator's, and that for electrons is the insulator's conduction edge less the channel's. By our own rule, the glass's valence edge passes over one filled level for every 20 anions, which in oxides usually puts it 0.2 to 0.7 eV under the highest, and with nitrogen can put it further. Its conduction edge passes over up to as many empty levels that are spread over fewer than ten atoms.", "run_times": ["r²SCAN and HSE06 on the channel's crystal (8 atoms): 8 s on 16 vCPUs (Intel Xeon).", "melt, quench and vibrations of the glass with PET-MAD, 6 runs (130 atoms): 2,673 to 3,858 s each on 4 vCPUs (AMD EPYC).", "r²SCAN relaxation of the glass in the DFT code, 6 runs (130 atoms): 301 to 851 s each on 16 vCPUs (AMD EPYC).", "levels of the glass in the DFT code, once with HSE06 and twice with dielectric-dependent PBE0, 6 runs (130 atoms): 257 to 444 s each on 16 vCPUs (AMD EPYC).", "melt and quench of the insulator on the channel with PET-MAD, 10 runs (300 atoms): 633 to 1,899 s each on 16 vCPUs (AMD EPYC, Intel Xeon).", "r²SCAN relaxation of the stack in the DFT code, 10 runs (396 atoms): 309 to 630 s each on 16 vCPUs (Intel Xeon)."]}